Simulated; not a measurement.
{"formula": "Ni2PdSe2", "space_group": "I4/mmm", "property": "relaxed structure and formation energy", "method": {"name": "r²SCAN", "program": "dft", "known_error": "On magnetic metals in our tests, it missed measured formation enthalpies by 0.08 eV per atom and volumes by 2% on average. Its competing phases and elements may have used one too. Put on one zero, their energies agreed within 0.13 meV per atom in nine of ten, but about one magnetic run in fifty ended in another state."}, "notes": ["A learned potential took the relaxation's first steps, and DFT finished it. No distortion of lower symmetry was looked for, except any that an order of spins or orbitals brings, so the crystal may be unstable against one.", "The hull is built from a list of measured and predicted phases of these elements, in the same method. Most of those were relaxed by a learned potential and then loosely by DFT, which in a few left the potential's cell as it was.", "In our tests the cohesive energies of 22 transition metals missed by 0.4 eV per atom on average, and a compound carries its elements' errors in proportion.", "The states at the Fermi level are averaged over about 0.1 eV.", "A label such as Pd1 counts that element's sites, in the structure's order.", "The formation energy is relative to ferromagnetic fcc Ni, fcc Pd (ferromagnetic in r²SCAN, unlike the real metal; the moments lower that metal by about 10 meV per Pd atom) and trigonal Se.", "Our list of phases has no other structure of this formula, so none was compared."], "caution": "Some of these results are doubtful; see the notes after them.", "values": {"formation_energy_eV_per_atom": -0.283, "energy_above_hull_meV_per_atom": 19, "cohesive_energy_eV_per_atom": 3.98, "band_gap_eV": 0.0, "states_at_fermi_level_per_eV_per_atom": 0.57, "unenhanced_sommerfeld_coefficient_mJ_per_K2_per_mol_of_atoms": 1.35, "density_g_per_cm3": 8.1, "volume_Å3_per_atom": 15.65, "magnetic_order": "antiferromagnetic", "kind_of_order_is_decided_in_this_method": false, "net_moment_μB_per_formula_unit": 0.0, "dimensions_of_bonding": 3, "is_polar": false, "nearest_neighbours_Å": {"Ni–Se": 2.34, "Pd–Se": 2.53}, "neighbours": {"Ni": "4 Se (2 at 2.34 and 2 at 2.39 Å), 2 Pd at 2.67 Å and 3 Ni (2 at 2.85 and 1 at 2.88 Å)", "Pd1": "4 Se at 2.58 Å and 2 Pd at 2.85 Å", "Pd2": "4 Se at 2.53 Å and 2 Pd at 2.85 Å", "Pd3": "2 Se at 2.66 Å, 8 Ni at 2.67 Å and 2 Pd at 2.85 Å", "Se1": "4 Ni at 2.34 Å and 1 Pd at 2.53 Å", "Se2": "4 Ni at 2.39 Å and 2 Pd at 2.58 and 2.66 Å"}, "lowest_mixture_of_other_formulas": [{"formula": "Ni3Se2", "space_group": "R32", "share_of_atoms": 0.559, "formation_energy_eV_per_atom": -0.289, "structure_is_from": "the Materials Project"}, {"formula": "Pd17Se15", "space_group": "Pm-3m", "share_of_atoms": 0.377, "formation_energy_eV_per_atom": -0.375, "structure_is_from": "the Materials Project"}, {"formula": "Ni", "share_of_atoms": 0.065}], "energy_above_that_mixture_meV_per_atom": 19}, "structure": {"cell": {"a": 10.486, "c": 5.692}, "sites": [["Ni", "16k", 0.1527, 0.6527, 0.25], ["Pd", "2a", 0, 0, 0], ["Pd", "2b", 0, 0, 0.5], ["Pd", "4c", 0, 0.5, 0], ["Se", "8h", 0.3296, 0.3296, 0], ["Se", "8i", 0.246, 0, 0]], "relaxed_in": "r²SCAN", "before_relaxation": {"source": "a calculated one from the Materials Project", "space_group": "I4/mmm", "cell": {"a": 10.598, "c": 5.65}, "sites": [["Ni", "16k", 0.1543, 0.6543, 0.25], ["Pd", "2a", 0, 0, 0], ["Pd", "2b", 0, 0, 0.5], ["Pd", "4c", 0, 0.5, 0], ["Se", "8h", 0.3311, 0.3311, 0], ["Se", "8i", 0.245, 0, 0]]}}, "notes_on_the_results": {"notes": ["Through its 4 Se, Ni shares edges with 3 Ni, and corners with 6 Ni (Ni–Se–Ni 84 to 127°) and 6 Pd. Through its 4 Se, Pd1 shares corners with 16 Ni and 4 Pd (Pd–Se–Pd 180°). Through its 4 Se, Pd2 shares corners with 16 Ni. Through its 2 Se, Pd3 shares corners with 8 Ni and 2 Pd (Pd–Se–Pd 180°).", "The relaxed crystal is itself among the listed phases, one from the Materials Project, and the Materials Project or the COD lists a sample in its space group.", "The magnetic order is undecided, since the lowest states are too close to rank with confidence. DFT often gives a metal weak moments that the real one lacks, so this one's may not be real."]}, "run_times": {"relaxation_and_ground_state": ["r²SCAN single point, 2 runs (20 atoms): 26 s (160 k-points, light settings) and 30 s (32 k-points, spin-polarised) on 4 vCPUs (AMD EPYC).", "r²SCAN single point, 32 runs: from 16 s (20 atoms, 320 k-points) to 3.9 min (20 atoms, 160 k-points, spin-polarised, light settings) on 16 vCPUs (AMD EPYC), summing to 49 min.", "r²SCAN relaxation, 2 runs (160 k-points, spin-polarised, 5 steps): 33 s (20 atoms) and 3.0 min (40 atoms) on 16 vCPUs (AMD EPYC).", "r²SCAN single point (20 atoms, 160 k-points, spin-polarised, light settings): 6.2 min on 16 vCPUs (AMD EPYC).", "r²SCAN single point with band energies (40 atoms, 160 k-points, bands at 66 k-points, spin-polarised): 3.5 min on 16 vCPUs (AMD EPYC).", "Together these used 17 vCPU-hours."]}}